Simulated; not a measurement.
{"formula": "AgGa(SeO4)2", "space_group": "P-3", "property": "relaxed structure and formation energy", "method": {"name": "r²SCAN", "program": "dft", "known_error": "On oxides and halides in our tests, it missed measured formation enthalpies by 0.07 eV per atom and volumes by 1% on average. Its competing phases and elements may have used any of our builds. Put on one zero, their energies agreed within 0.13 meV per atom in nine of ten, but about one magnetic run in fifty ended in another state."}, "notes": ["The hull is built from a list of measured and predicted phases of these elements, in the same method. Most of those were relaxed by a learned potential and then loosely by DFT, which in a few left the potential's cell as it was.", "In our tests the cohesive energies of 22 transition metals missed by 0.4 eV per atom on average, and a compound carries its elements' errors in proportion.", "A label such as O1 counts that element's sites, in the structure's order.", "The formation energy is relative to fcc Ag, α-Ga, trigonal Se and O₂ molecules.", "r²SCAN puts Cu's and Ag's filled d levels too high, so such a compound's gap is typically 0.8 to 1.5 eV too narrow, and can close."], "values": {"formation_energy_eV_per_atom": -0.878, "energy_above_hull_meV_per_atom": 20, "cohesive_energy_eV_per_atom": 3.67, "band_gap_eV": 2.74, "gap_is_direct": true, "least_direct_gap_eV": 2.74, "density_g_per_cm3": 5.01, "volume_Å3_per_atom": 12.79, "magnetic_order": "none", "dimensions_of_bonding": 3, "is_polar": false, "nearest_neighbours_Å": {"Se–O": 1.62, "Ga–O": 1.96, "Ag–O": 2.85}, "neighbours": {"Ag": "12 O (6 at 2.85 and 6 at 2.94 Å) [AgO₁₂ cuboctahedron]", "Ga": "6 O at 1.96 Å [GaO₆ octahedron]", "Se": "4 O (1 at 1.62 and 3 at 1.66 Å) [SeO₄ tetrahedron]", "O1": "1 Se at 1.62 Å and 3 Ag at 2.85 Å", "O2": "1 Se at 1.66 Å, 1 Ga at 1.96 Å (Se–O–Ga 133°) and 1 Ag at 2.94 Å"}, "shortest_distances_of_other_pairs_Å": {"Ag–Ga": 3.68}, "lowest_mixture_of_other_formulas": [{"formula": "Ga2(SeO4)3", "space_group": "R-3", "share_of_atoms": 0.708, "formation_energy_eV_per_atom": -1.039, "structure_is_by_analogy": true}, {"formula": "Ag2SeO4", "space_group": "Fddd", "share_of_atoms": 0.292, "formation_energy_eV_per_atom": -0.54, "structure_is_from": "the Materials Project"}], "energy_above_that_mixture_meV_per_atom": 15}, "structure": {"cell": {"a": 4.906, "c": 7.365}, "sites": [["Ag", "1a", 0, 0, 0], ["Ga", "1b", 0, 0, 0.5], ["Se", "2d", "1/3", "2/3", 0.2649], ["O", "2d", "1/3", "2/3", 0.0456], ["O", "6g", 0.0314, 0.3322, 0.3386]], "relaxed_in": "r²SCAN", "before_relaxation": {"source": "a calculated one from the Alexandria database", "space_group": "P-3", "cell": {"a": 4.97, "c": 7.851}, "sites": [["Ag", "1a", 0, 0, 0], ["Ga", "1b", 0, 0, 0.5], ["Se", "2d", "1/3", "2/3", 0.2762], ["O", "2d", "1/3", "2/3", 0.0662], ["O", "6g", 0.0284, 0.3303, 0.3451]]}}, "notes_on_the_results": {"notes": ["DFT reaches this structure both by itself and after a learned potential has taken the relaxation's first steps. No distortion of lower symmetry was looked for, except any that an order of spins or orbitals brings, so the crystal may be unstable against one.", "Through its 12 O, Ag shares faces with 2 Ga, and edges with 6 Ag and 6 Se. Through its 6 O, Ga shares faces with 2 Ag, and corners with 6 Se. Through its 4 O, Se shares edges with 3 Ag, and corners with 3 Ga.", "The crystal lies 20 meV per atom above another structure of this formula, one built by analogy with a form of AgGaS₂O₈, in space group C2/m. That structure has a formation energy of −0.898 eV per atom and 13.3 Å³ per atom, and is listed with 12 atoms in its primitive cell. On its own mesh of k-points, that structure's gap is 1.8 eV in r²SCAN.", "No moments survive from a start with parallel spins.", "The band gap is direct, at Γ. The valence bands are as high at a point near k = (0.02, 0.27, 0.3), to within 0.01 eV. Here k is in the reciprocal axes of the conventional cell."]}, "run_times": {"relaxation_and_ground_state": ["The learned potential PET-MAD, first guess at the structure, which DFT may not use (12 atoms): 13 s on 4 vCPUs (AMD EPYC).", "r²SCAN single point, 2 runs (12 atoms, spin-polarised): 10 s (75 k-points) and 13 s (72 k-points) on 4 vCPUs (AMD EPYC).", "r²SCAN relaxation, 3 runs (12 atoms): from 8 s (48 k-points, 3 steps) to 19 s (72 k-points, 8 steps) on 4 vCPUs (AMD EPYC), summing to 39 s.", "r²SCAN relaxation (12 atoms, 288 k-points, 2 steps): 7 s on 16 vCPUs (AMD EPYC).", "r²SCAN single point with band energies, 2 runs (12 atoms, 75 k-points): 13 s (bands at 41 k-points) and 18 s (bands at 89 k-points) on 4 vCPUs (AMD EPYC).", "Together these used 8.9 vCPU-minutes."]}}